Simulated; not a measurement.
{"formula": "Ba4Mn3O7(BO3)", "space_group": "Amm2", "property": "electronic permittivity and Born charges", "method": {"name": "HSE06 perturbation theory, with the ions held, on the structure from r²SCAN+U (U = 1.7 eV on Mn), in its magnetic order", "program": "dft", "known_error": "In our tests of HSE06 on 15 magnetic insulators, beside four in which it gave no value or didn't finish, the electronic permittivity was typically 6% from the measured one, and no crystal's mean error was much over 10%, except in two compounds of Eu, whose values were 20 and 51% too high."}, "notes": ["The indices and the reflectance, at normal incidence, hold well below the gap and above the vibrations, and the polarisability is by Clausius and Mossotti's relation. A single permittivity is a mean over directions, and the single index and the reflectance follow from the mean electronic permittivity. The principal indices are listed lowest first, and the birefringence is their spread.", "Tensors have x along a and y in the plane of a and b, and a Born tensor is that of the atom at its site's listed position, with a row for each direction of the field. An element's sites are numbered in the structure's order.", "The structure's stability wasn't tested in HSE06.", "The remaining notes are on the crystal's structure and ground state.", "In our tests on oxides, the gap in r²SCAN with a U missed measured ones by 0.5 eV on average, and was about as often too wide as too narrow.", "r²SCAN+U can choose the wrong magnetic order, or give one to a crystal that really has none."], "caution": "Some of these results are doubtful; see the notes after them.", "structure": {"cell": {"a": 3.853, "b": 16.743, "c": 7.832}, "sites": [["Ba", "4d", 0, 0.1256, -0.001], ["Ba", "4d", 0, 0.1287, 0.5], ["Mn", "2b", 0.5, 0, 0.7552], ["Mn", "4e", 0.5, 0.2412, 0.7494], ["B", "2b", 0.5, 0, 0.2031], ["O", "2a", 0, 0, 0.7255], ["O", "2b", 0.5, 0, 0.025], ["O", "4d", 0, 0.2474, 0.249], ["O", "4e", 0.5, 0.0729, 0.2837], ["O", "4e", 0.5, 0.1158, 0.7454], ["O", "4e", 0.5, 0.2476, 0.9998]], "relaxed_in": "r²SCAN+U (U = 1.7 eV on Mn)", "starting_structure": "a guess, made by putting other elements into another crystal's structure, and relaxing or resizing it with learned potentials"}, "values": {"electronic_permittivity": 4.4, "refractive_index": 2.1, "principal_refractive_indices": [2.069, 2.085, 2.136], "birefringence": 0.068, "reflectance_below_the_gap": 0.125, "electronic_polarisability_Å3_per_formula_unit": 32.0, "electronic_permittivity_tensor": [[4.56, 0, 0], [0, 4.28, 0], [0, 0, 4.35]], "born_charges_e": [{"site": "Ba1", "mean": 2.72, "tensor": [[2.77, 0, 0], [0, 2.84, 0.36], [0, 0.14, 2.55]]}, {"site": "Ba2", "mean": 2.71, "tensor": [[2.67, 0, 0], [0, 2.61, -0.34], [0, -0.18, 2.86]]}, {"site": "Mn1", "mean": 3.49, "tensor": [[4.39, 0, 0], [0, 4.25, 0], [0, 0, 1.82]]}, {"site": "Mn2", "mean": 4.04, "tensor": [[4.88, 0, 0], [0, 2.42, -0.02], [0, -0.08, 4.82]]}, {"site": "B", "mean": 2.12, "tensor": [[0.25, 0, 0], [0, 3.21, 0], [0, 0, 2.9]]}, {"site": "O1", "mean": -2.46, "tensor": [[-4.2, 0, 0], [0, -1.64, 0], [0, 0, -1.53]]}, {"site": "O2", "mean": -2.13, "tensor": [[-1.46, 0, 0], [0, -1.84, 0], [0, 0, -3.09]]}, {"site": "O3", "mean": -2.71, "tensor": [[-4.53, 0, 0], [0, -1.85, 0.01], [0, 0, -1.77]]}, {"site": "O4", "mean": -2.1, "tensor": [[-1.55, 0, 0], [0, -2.58, -0.64], [0, -0.59, -2.17]]}, {"site": "O5", "mean": -2.46, "tensor": [[-1.95, 0, 0], [0, -3.53, 0.09], [0, 0.1, -1.89]]}, {"site": "O6", "mean": -2.71, "tensor": [[-1.77, 0, 0], [0, -1.91, -0.72], [0, -0.31, -4.45]]}]}, "ground_state": {"method": "r²SCAN+U", "program": "dft", "energy_above_hull_meV_per_atom": 9, "magnetic_order": "antiferromagnetic"}, "notes_on_the_results": {"notes": ["Where the gap without exact exchange is narrow or closed, as it is here, HSE06's electronic permittivity can be far off."]}, "run_times": {"this_property": ["HSE06 single point (36 atoms, 16 k-points, spin-polarised): 15 min on 16 vCPUs (Intel Xeon).", "HSE06 DFPT permittivity and Born charges with their ground state (36 atoms, 16 k-points, further k-points of its own for the field's response, spin-polarised): 21 min on 32 vCPUs (Intel Xeon).", "Together these used 15 vCPU-hours."]}}